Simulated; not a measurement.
{"formula": "CsBaAs3", "space_group": "C2/m", "property": "electric field gradients and quadrupole couplings", "method": {"name": "r²SCAN+rVV10", "program": "dft", "known_error": "In our tests on 74 crystals, 83 quadrupole couplings of various elements lay typically 10% from the measured ones, and within 25% four times in five, though small ones can be far off."}, "notes": ["The gradients are for atoms at rest. Vzz is the tensor's principal value of largest size. A coupling is the size of eQVzz/h, for the isotope's tabulated quadrupole moment Q (Stone, IAEA, INDC(NDS)-0833, 2021). A site's number counts its element's sites in the structure's order."], "caution": "Some of these results are doubtful; see the notes after them.", "structure": {"cell": {"a": 9.641, "b": 8.702, "c": 9.529, "beta": 119.44}, "sites": [["Cs", "4g", 0, 0.2344, 0], ["Ba", "4i", 0.2609, 0, 0.4857], ["As", "4i", 0.1899, 0, 0.7833], ["As", "8j", 0.0403, 0.2347, 0.6458]], "relaxed_in": "r²SCAN+rVV10", "starting_structure": "a guess, made by putting other elements into another crystal's structure, and relaxing or resizing it with learned potentials"}, "values": {"sites": {"Cs": {"Vzz_1e21_V_per_m2": -5.63, "asymmetry": 0.89, "isotope": "133Cs", "quadrupole_coupling_size_MHz": 0.467, "highest_NQR_line_MHz": 0.092}, "Ba": {"Vzz_1e21_V_per_m2": 6.15, "asymmetry": 0.31, "isotope": "137Ba", "quadrupole_coupling_size_MHz": 35.1, "highest_NQR_line_MHz": 17.8}, "As1": {"Vzz_1e21_V_per_m2": -31.5, "asymmetry": 0.33, "Vzz_axis": "at 89° to its shortest bond (to As)", "isotope": "75As", "quadrupole_coupling_size_MHz": 237, "highest_NQR_line_MHz": 120}, "As2": {"Vzz_1e21_V_per_m2": -29.3, "asymmetry": 0.32, "Vzz_axis": "at 88° to its shortest bond (to As)", "isotope": "75As", "quadrupole_coupling_size_MHz": 220, "highest_NQR_line_MHz": 112}}}, "ground_state": {"method": "r²SCAN+rVV10", "program": "dft", "energy_above_hull_meV_per_atom": 16, "magnetic_order": "none"}, "notes_on_the_results": {"notes": ["By Löwdin's projections, As1's p orbital along the axis of Vzz holds 1.52 electrons, and the two across it 1.00 each on average; As2's p orbital along the axis of Vzz holds 1.50 electrons, and the two across it 1.02 each on average. These counts move charge from anions to cations, so they compare only between sites with like neighbours, and to about 0.03 electron. In our tests such counts followed large changes of a gradient, but not always those of about 10%.", "Where the asymmetry is near 1, Vzz's sign and axis say little.", "The remaining notes are on the crystal's structure and ground state.", "At its size, the gap in r²SCAN+rVV10 is typically 20 to 40% too narrow, by our tests, and can be under half the real one."]}, "run_times": {"this_property": ["r²SCAN+rVV10 single point with electric field gradients (10 atoms, 128 k-points): 17 s on 16 vCPUs (Intel Xeon).", "r²SCAN+rVV10 single point (10 atoms, 128 k-points): 10 s on 16 vCPUs (AMD EPYC).", "Together these used 7.2 vCPU-minutes."]}}